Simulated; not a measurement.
{"formula": "LaRhO3", "space_group": "Pnma", "property": "relaxed structure and ground state", "method": {"name": "PBE", "program": "dft", "in_general": "The crystal is relaxed with density functional theory in a plane-wave PAW code, using PBE, a GGA functional, with spin. DFT starts from a learned potential's guess (PET-MAD or PET-OMat) where that lies near the starting structure, and from the starting structure too where the guess goes far. A few collinear magnetic orders are tried wherever a moment survives, and the relaxation keeps the starting symmetry unless such an order lowers it. All this is at 0 K, for perfectly ordered crystals, without zero-point energy, spin–orbit coupling, a Hubbard U or long-range dispersion forces."}, "structure": {"cell": {"a": 5.848, "b": 7.928, "c": 5.515}, "sites": [["La", "4c", 0.0685, 0.25, 0.4808], ["Rh", "4a", 0, 0, 0], ["O", "4c", 0.4712, 0.25, 0.6026], ["O", "8d", 0.1988, 0.5514, 0.6909]], "relaxed_in": "PBE", "starting_structure": "a measured one from the Crystallography Open Database", "before_relaxation": {"space_group": "Pnma", "cell": {"a": 5.7, "b": 7.897, "c": 5.524}, "sites": [["La", "4c", 0.057, 0.25, 0.486], ["Rh", "4a", 0, 0, 0], ["O", "4c", 0.4796, 0.25, 0.5918], ["O", "8d", 0.2022, 0.5475, 0.697]]}}, "values": {"volume_Å3_per_atom": 12.78, "density_g_per_cm3": 7.53, "formation_energy_eV_per_atom": -2.113, "band_gap_eV": 0.54, "least_direct_gap_eV": 0.54, "magnetic_order": "none"}, "measured": ["Measured at 294 K: a = 5.700 Å, b = 7.897 Å and c = 5.524 Å (Macquart et al., Crystal Growth & Design, 2006; COD 4511446). The relaxed volume is 2.8% larger. In the measured cell, the relaxed fractional coordinates put every atom within 0.08 Å of its measured place."], "notes_on_the_results": {"notes": ["Relaxed LaRhO₃: space group Pnma, 20 atoms in the primitive cell, 12.78 Å³ per atom, 7.53 g/cm³", "Neighbours: La has 8 O at 2.37 to 2.76 Å [1 more O at 3.27 Å]. Rh has 6 O (2 at 2.07, 2 at 2.09 and 2 at 2.10 Å) [RhO₆ octahedron]. O1 has 2 Rh at 2.07 Å (147° apart) and 2 La at 2.37 and 2.45 Å. O2 has 2 Rh at 2.09 and 2.10 Å (147° apart) and 3 La (1 at 2.41, 1 at 2.62 and 1 at 2.76 Å). The shortest La–Rh distance is 3.21 Å, La–La 3.88 Å and Rh–Rh 3.96 Å.", "Formation energy: −2.113 eV per atom, from double hcp La (space group P6_3/mmc), fcc Rh (space group Fm-3m) and O₂ molecules.", "Magnetism: no moments survive from a start with parallel spins.", "Band gap (PBE): 0.54 eV, direct, at Γ. The conduction bands are as low at a point near k = (0, 0.27, 0), to within 0.01 eV. Here k is in the reciprocal axes of the conventional cell."]}, "run_times": {"this_calculation": ["PBE single point, 3 runs (20 atoms): from 12 s (150 k-points) to 33 s (192 k-points) on 4 vCPUs, summing to 64 s.", "PBE relaxation (20 atoms, 72 k-points, 6 steps): 31 s on 4 vCPUs (Intel Xeon).", "PBE single point with band energies (20 atoms, 96 k-points, bands at 115 k-points): 14 s on 16 vCPUs (AMD EPYC).", "PBE single point with band energies (20 atoms, 96 k-points, bands at 11 k-points): 32 s on 4 vCPUs (Intel Xeon).", "Together these used 12 vCPU-minutes."]}}